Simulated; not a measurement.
{"formula": "Rb3Nb2AsSe11", "space_group": "Cc", "property": "relaxed structure and ground state", "method": {"name": "RPBE", "program": "dft", "in_general": "The crystal is relaxed with density functional theory in a plane-wave PAW code, using RPBE, a GGA functional, with spin. DFT starts from a learned potential's guess (PET-MAD or PET-OMat) where that lies near the starting structure, and from the starting structure too where the guess goes far. A few collinear magnetic orders are tried wherever a moment survives, and the relaxation keeps the starting symmetry unless such an order lowers it. All this is at 0 K, for perfectly ordered crystals, without zero-point energy, spin–orbit coupling, a Hubbard U or long-range dispersion forces."}, "values": {"volume_Å3_per_atom": 36.21, "density_g_per_cm3": 3.74, "formation_energy_eV_per_atom": -0.714, "band_gap_eV": 1.28, "least_direct_gap_eV": 1.34, "magnetic_order": "none"}, "structure": {"cell": {"a": 15.931, "b": 14.572, "c": 10.681, "beta": 96.8}, "sites": [["Rb", "4a", 0, 0.0702, 0], ["Rb", "4a", 0.1249, 0.4085, 0.7529], ["Rb", "4a", 0.2531, 0.0681, 0.6423], ["Nb", "4a", 0.2029, 0.2283, 0.267], ["Nb", "4a", 0.3911, 0.297, 0.0943], ["As", "4a", 0.4664, 0.1593, 0.8394], ["Se", "4a", 0.0316, 0.163, 0.6751], ["Se", "4a", 0.1056, 0.294, 0.0756], ["Se", "4a", 0.1181, 0.3423, 0.409], ["Se", "4a", 0.142, 0.0869, 0.3225], ["Se", "4a", 0.2235, 0.2027, 0.0267], ["Se", "4a", 0.3063, 0.4461, 0.0262], ["Se", "4a", 0.3044, 0.3966, 0.2385], ["Se", "4a", 0.3156, 0.2615, 0.4637], ["Se", "4a", 0.3676, 0.1792, 0.2939], ["Se", "4a", 0.4072, 0.3104, 0.8499], ["Se", "4a", 0.411, 0.1153, 0.0372]], "relaxed_in": "RPBE", "starting_structure": "a measured one from the Crystallography Open Database", "before_relaxation": {"space_group": "Cc", "cell": {"a": 15.111, "b": 13.242, "c": 10.041, "beta": 99.77}, "sites": [["Rb", "4a", 0, 0.0679, 0], ["Rb", "4a", 0.1149, 0.4234, 0.7541], ["Rb", "4a", 0.2502, 0.0785, 0.6734], ["Nb", "4a", 0.2013, 0.2259, 0.2726], ["Nb", "4a", 0.3851, 0.2929, 0.0881], ["As", "4a", 0.4683, 0.157, 0.822], ["Se", "4a", 0.0344, 0.1689, 0.6731], ["Se", "4a", 0.0906, 0.3072, 0.0764], ["Se", "4a", 0.1208, 0.3407, 0.4305], ["Se", "4a", 0.131, 0.0796, 0.3308], ["Se", "4a", 0.2054, 0.2043, 0.0143], ["Se", "4a", 0.2986, 0.4602, 0.025], ["Se", "4a", 0.3064, 0.4039, 0.2467], ["Se", "4a", 0.3319, 0.2492, 0.4788], ["Se", "4a", 0.3697, 0.1599, 0.2932], ["Se", "4a", 0.3976, 0.3171, 0.8299], ["Se", "4a", 0.4001, 0.0993, 0.0108]]}}, "measured": ["Measured at an unlisted temperature: a = 15.111 Å, b = 13.242 Å, c = 10.041 Å and β = 99.77° (Do and Kanatzidis, Journal of Alloys and Compounds 381, 41, 2004; COD 1536471). The relaxed volume is 24.4% larger. In the measured cell, the relaxed fractional coordinates put the farthest atom 0.35 Å from its measured place. One Rb atom's nearest neighbours in the measured crystal include Se at 3.43 Å, and in the relaxed one those two lie 3.87 Å apart."], "notes_on_the_results": {"notes": ["Relaxed Rb₃Nb₂AsSe₁₁: space group Cc, 34 atoms in the primitive cell, 36.21 Å³ per atom, 3.74 g/cm³", "Neighbours: Rb1 has 10 Se at 3.62 to 4.30 Å [2 more Se at 4.53 to 4.64 Å]. Rb2 has 10 Se at 3.79 to 4.51 Å [2 more Se at 4.72 to 4.73 Å]. Rb3 has 7 Se at 3.57 to 4.27 Å and 1 As at 4.01 Å [4 more Se at 4.62 to 4.70 Å]. Nb1 and Nb2 have 7 Se at 2.37 to 3.01 Å [distorted NbSe₇ pentagonal bipyramid]. As has 3 Se (1 at 2.40, 1 at 2.44 and 1 at 2.47 Å) and 1 Rb at 4.01 Å. Se1 and Se4 have 1 Nb at 2.37 to 2.38 Å and 4 Rb at 3.57 to 3.92 Å. Se2 and Se8 have 1 Se at 2.40 to 2.41 Å, 1 Nb at 2.60 to 2.64 Å (Se–Se–Nb 64 to 65°) and 2 Rb at 3.61 to 3.87 Å. Se3 and Se11 have 1 As at 2.44 to 2.47 Å, 1 Nb at 2.71 to 2.74 Å (As–Se–Nb 90 to 111°) and 2 Rb at 3.79 to 4.00 Å. Se5 has 1 Se at 2.41 Å, 2 Nb at 2.65 and 3.01 Å and 3 Rb (1 at 4.03, 1 at 4.15 and 1 at 4.35 Å). Se6 has 1 Se at 2.38 Å, 1 Nb at 2.62 Å (Se–Se–Nb 63°) and 3 Rb (1 at 3.62, 1 at 3.90 and 1 at 4.51 Å). Se7 has 1 Se at 2.38 Å, 2 Nb at 2.62 and 2.97 Å and 2 Rb at 3.96 and 4.05 Å. Se9 has 1 Se at 2.40 Å, 2 Nb at 2.70 and 2.80 Å and 2 Rb at 4.27 and 4.36 Å. Se10 has 1 As at 2.40 Å, 1 Nb at 2.66 Å (As–Se–Nb 94°) and 1 Rb at 4.30 Å. The shortest Nb–Nb distance is 3.83 Å.", "Formation energy: −0.714 eV per atom, from bcc Rb (space group Im-3m), bcc Nb (space group Im-3m), grey As (space group R-3m) and trigonal Se (space group P3_121).", "Magnetism: no moments survive from a start with parallel spins.", "Band gap (RPBE): 1.28 eV, indirect, from Γ to the zone-boundary point k = (1, 0, −0.5). The least direct gap is 1.34 eV, at a point near k = (0.83, 0, −0.5). Here k is in the reciprocal axes of the conventional cell."]}, "run_times": {"this_calculation": ["The learned potential PET-MAD, first guess at the structure, which DFT may not use (34 atoms): 11 s on 4 vCPUs (AMD EPYC).", "RPBE single point (34 atoms, 12 k-points, spin-polarised): 35 s on 16 vCPUs (Intel Xeon).", "RPBE relaxation, 3 runs (34 atoms): from 40 s (12 k-points, 6 steps) to 69 s (12 k-points, 12 steps) on 16 vCPUs, summing to 2.6 min.", "RPBE single point with band energies, 2 runs (34 atoms, 12 k-points): 44 s (bands at 35 k-points) and 98 s (bands at 29 k-points) on 16 vCPUs.", "Together these used 90 vCPU-minutes."]}}